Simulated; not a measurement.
{"formula": "C2H10N2O6P2Zn2", "space_group": "P2_1/c", "property": "point defect", "of": {"defect": "Zn vacancy"}, "method": {"name": "r²SCAN+rVV10 supercell at one k-point, searched from several starting structures in PBEsol, corrected for its size, and set against HSE06's band edges", "program": "VASP 6.6.1, with our DFT code for the band edges and the permittivity, and pydefect 0.10.1 for the correction"}, "notes": ["Charges from +2 to −2 were calculated, in a supercell of 96 atoms whose images lie 8.5 Å apart. There, at one mean-value k-point, away from Γ, VASP relaxed 17 defect structures with PBEsol, and then, with r²SCAN+rVV10, the best at each charge that the defect held. A relaxation stops, often at its first step in the second functional, once it is predicted to gain under 4 meV more in the first or 8 meV in the second, and that gain is counted. One that runs out of steps may have up to 50 meV left. The size correction (after Kumagai and Oba) uses a static permittivity of 4.1 to 5.3 by axis.", "Only the nearest neighbours are listed, so longer bonds may be left out.", "The remaining notes are on the crystal's structure and ground state.", "The gap in r²SCAN+rVV10 is typically 20 to 30% too narrow, by our tests."], "caution": "Some of these results are doubtful; see the notes after them.", "structure": {"cell": {"a": 5.862, "b": 10.889, "c": 8.49, "beta": 118.88}, "sites": [["N", "4e", 0.1849, 0.1095, 0.4292], ["H", "4e", 0.0888, 0.1873, 0.4328], ["H", "4e", 0.1505, -0.0002, 0.7054], ["H", "4e", 0.141, 0.5818, 0.9278], ["H", "4e", 0.3524, 0.1076, 0.5506], ["H", "4e", 0.3836, 0.6423, 0.463], ["Zn", "4e", 0.276, 0.1203, 0.2317], ["C", "4e", 0.0305, 0.0005, 0.4224], ["P", "4e", 0.3071, 0.6541, 0.5958], ["O", "4e", 0.0101, 0.6658, 0.4998], ["O", "4e", 0.4042, 0.5404, 0.7151], ["O", "4e", 0.433, 0.7304, 0.2047]], "relaxed_in": "r²SCAN+rVV10", "starting_structure": "a measured one from the Crystallography Open Database"}, "values": {"stable_charges": null, "transition_levels": null, "formation_energy_with_fermi_level_at_valence_band_top_eV": null, "formation_energy_with_fermi_level_in_mid_gap_eV": null}, "ground_state": {"method": "r²SCAN+rVV10", "program": "our DFT code", "energy_above_hull_meV_per_atom": 76, "magnetic_order": "none"}, "notes_on_the_results": {"notes": ["The band edges are HSE06's, by our DFT code, 7.1 eV apart. Aligned by the mean electrostatic potential, HSE06's valence-band top lies 0.79 eV below r²SCAN+rVV10's, and its conduction-band bottom 0.53 eV above r²SCAN+rVV10's, whose gap is 5.77 eV with the supercell's settings. Unless it is said below, a deep level stays put while those edges move, so its depth changes by that edge's shift.", "The defect's levels aren't settled, since at a charge of −2 a run didn't finish or didn't settle, and at a charge of +2 and 0 the whole cell rearranged. Started from the same rearrangement, the perfect supercell gains nothing that matters in PBEsol, so the rearrangement is the defect's own, and reaches too far for this cell.", "The study goes on without counting those runs of the defect, so none of the numbers below is settled. As the Fermi level rises through the gap, the defect's charge goes from 0 to −1, then −2. (0/−1) lies 2.59 eV above the valence-band top and 4.50 eV below the conduction-band bottom. (−1/−2) lies 3.64 eV above the valence-band top and 3.45 eV below the conduction-band bottom.", "At a charge of 0, one H atom nearby moves 2.0 Å towards the site, and then has 1 N at 1.07 Å, while 2 other H atoms move 1.2 to 1.9 Å. At a charge of −1, with one unpaired electron and 71% of the atoms' spin on one N, one H atom nearby moves 1.9 Å towards the site, and then has 1 N at 1.04 Å. At a charge of −2, one O atom nearby moves 1.4 Å away from the site, and then has 1 P at 1.50 Å and 1 H at 1.72 Å, while 2 other O atoms move 1.0 Å.", "Formation energy, not settled: 3.54 eV with the Fermi level in mid-gap (4.49 eV at the valence-band top and −3.46 eV at the conduction-band bottom), with a chemical potential, counted from the element at 0 K, of −0.45 eV for Zn, in equilibrium with elemental C, solid CH₄ from the Materials Project, solid ZnP₂ from the Materials Project, solid Zn₄P₆ON₁₂ from the Materials Project, solid NH₄ZnPO₄ and solid NH₄Zn₄(NH₃)(PO₄)₃ from the Materials Project. By these energies the crystal can't form from H₂, N₂ and O₂ at 1000 K and 1 bar (−0.71 eV for H, −1.03 eV for N and −1.10 eV for O), so, of the growths that its competing phases allow, the one that needs the least of those gases is taken, whether or not it is the best. Where the energy is below zero, the defect would form until it had moved the Fermi level. These energies put the crystal 76 meV per atom above its competing phases of other formulas, so it is taken as level with them, which narrows the chemical potentials' range or fixes them.", "At a charge of −2 the defect can capture a hole from the valence-band top, which frees 3.64 eV. Its luminescence isn't settled, since its levels aren't, so these numbers are only for information. The atoms then rearrange, by 8.3 amu^½ Å in mass-weighted distance, and give 1.42 eV to phonons, so the emission peaks at 2.23 eV. Of that relaxation, 0.36 eV is the correction for the cell's size, mostly for the ions' polarisation beyond it. The motion and its forces are only those within the cell. An atom moves by 1.5 Å or more, so that distance is too long if a like site lies nearer. By the forces that set off that motion, the phonons' mean energy is 69 meV, and so the Huang–Rhys factor is 21. That makes the band 0.73 eV wide at half its height in the cold, and 0.79 eV at 300 K. The two states' parabolas cross 0.87 eV up, which is the classical barrier to capture without light. Any error in HSE06's gap passes into these energies.", "At a charge of +2, 0 and −2 at least one starting structure didn't settle, or rearranged the whole cell, and is left out.", "These further numbers aren't settled. Another state at a charge of +2 isn't counted, since the whole cell rearranged. If it is counted, then by r²SCAN+rVV10's own states, at +2, +1, 0, −1 and −2, (+2/0) lies 0.04 eV above the valence-band top."], "on_the_method": {"known_error": "This sort of defect wasn't checked systematically, but donors' levels deeper than 0.1 eV were 0.4 eV from measured ones on average, and anion vacancies' 0.6 eV; formation energies were 0.5 eV off for Schottky and Frenkel pairs, nearly all in halides, and a like calculation of neutral oxygen vacancies was 0.8 eV off."}}, "run_times": {"this_property": ["Our DFT code, r²SCAN single point, 2 runs (48 atoms): 8 s (24 k-points) and 17 s (80 k-points) on 16 vCPUs (AMD EPYC).", "Our DFT code, r²SCAN single point with band energies, 2 runs (48 atoms, 24 k-points): 10 s (bands at 17 k-points) and 23 s (bands at 79 k-points) on 16 vCPUs (AMD EPYC).", "Our DFT code, HSE06 single point with band energies (48 atoms, 12 k-points, bands at 2 k-points): 3.9 min on 16 vCPUs (Intel Xeon).", "Our DFT code, r²SCAN single point with band energies (48 atoms, 40 k-points, bands at 4 k-points): 18 s on 16 vCPUs (Intel Xeon).", "Our DFT code, r²SCAN DFPT Γ-point phonons, permittivity and Born charges with their ground state (48 atoms, 24 k-points, further k-points of its own for the field's response): 2.9 min on 16 vCPUs (Intel Xeon).", "pydefect, finite-size charge corrections, 25 runs: 2 to 3 s each on 4 vCPUs, summing to 62 s.", "Its runs, timed or not, include those on the perfect crystal, and any on an element, but not those behind its hull of competing phases."]}}